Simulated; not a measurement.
{"formula": "Y2ScIn3Te6", "space_group": "C2/m", "property": "Seebeck coefficient against doping and temperature", "of": {"carriers": "holes"}, "method": {"name": "Boltzmann equation at a constant relaxation time, on r²SCAN's bands with spin–orbit coupling and without rVV10", "program": "The DFT code and BoltzTraP2 26.3.1", "known_error": "In our tests on six undoped semimetals at 300 K, it had the wrong sign in four, and missed the measured coefficients by 9 to 177 μV/K. In later tests with the DFT code on ScAs and WSi₂, whose bands overlap by over 1 eV, it had the right signs, and missed their small coefficients by up to 7 μV/K. Our only test on a doped crystal whose bands overlap by over 0.1 eV in r²SCAN was Cu₃SbSe₄, which is really a semiconductor, and there it missed measured coefficients by up to 340 μV/K."}, "notes": ["BoltzTraP2 interpolated the bands from 594 k-points that symmetry leaves distinct, and misses further points near the edges by about 2 meV.", "Each mass is that of one parabolic band with as many holes and the same conductivity or Seebeck coefficient. Those are of the holes alone, and count the undoped crystal's own among them.", "The values without an axis are for grains of all orientations side by side. In so low a symmetry the axes are the conductivity's principal ones, which are found anew at each doping and temperature.", "While one sign of carrier conducts, the coefficient depends on how the relaxation time changes with energy, and not on its length. The second set of values has scattering in proportion to the density of states, which in doped crystals missed measurements by more, nearly always falling short, and sometimes had the wrong sign. Among undoped semimetals it had the measured sign in CoSi, NbP, NbAs, TaAs and ScAs, but on r²SCAN's bands not in Fe₂VAl.", "Doping only moves the Fermi level in the static crystal's bands, which is crude at 10²¹ per cm³. Phonon drag and polarons are left out, and whether the crystal can be so doped or so heated isn't calculated."], "caution": "Some of these results are doubtful; see the notes after them.", "structure": {"cell": {"a": 7.487, "b": 12.955, "c": 8.353, "beta": 107.35}, "sites": [["Y", "4g", 0, 0.334, 0], ["Sc", "2a", 0, 0, 0], ["In", "2d", 0, 0.5, 0.5], ["In", "4h", 0, 0.1706, 0.5], ["Te", "4i", 0.2483, 0, 0.7786], ["Te", "8j", 0.233, 0.1609, 0.2167]], "relaxed_in": "r²SCAN+rVV10", "starting_structure": "a calculated one from the Alexandria database"}, "values": {"net_doping_per_cm3": [1e+18, 1e+19, 1e+20, 1e+21], "seebeck_coefficient_microvolt_per_K": {"300 K": [-31, -21, 25, null], "600 K": [-13, -6, 41, null], "900 K": [3, 7, 42, null]}, "seebeck_coefficient_with_scattering_by_density_of_states_microvolt_per_K": {"300 K": [71, 63, 6, null], "600 K": [50, 47, 17, null], "900 K": [45, 43, 25, null]}, "seebeck_coefficient_by_axis_microvolt_per_K": {"best conducting": {"300 K": [9, 33, 25, null], "600 K": [52, 57, 48, null], "900 K": [71, 72, 65, null]}, "second": {"300 K": [-49, -60, 25, null], "600 K": [-50, -46, 34, null], "900 K": [-36, -32, 24, null]}, "third": {"300 K": [-58, -45, 25, null], "600 K": [-47, -39, 36, null], "900 K": [-35, -29, 27, null]}}, "conductivity_over_relaxation_time_1e18_per_ohm_m_s": {"300 K": [7.0, 7.0, 12, null], "600 K": [9.9, 9.9, 13, null], "900 K": [13, 13, 15, null]}, "conductivity_over_relaxation_time_by_axis_1e18_per_ohm_m_s": {"best conducting": {"300 K": [7.5, 7.7, 16, null], "600 K": [11, 11, 17, null], "900 K": [14, 14, 19, null]}, "second": {"300 K": [7.2, 6.9, 11, null], "600 K": [9.8, 9.7, 11, null], "900 K": [13, 13, 14, null]}, "third": {"300 K": [6.5, 6.3, 11, null], "600 K": [9.3, 9.2, 11, null], "900 K": [12, 12, 13, null]}}, "undoped_seebeck_coefficient_microvolt_per_K": {"300 K": -32, "600 K": -13, "900 K": 2}, "undoped_seebeck_coefficient_with_scattering_by_density_of_states_microvolt_per_K": {"300 K": 72, "600 K": 51, "900 K": 45}, "undoped_seebeck_coefficient_by_axis_microvolt_per_K": {"best conducting": {"300 K": -1, "600 K": 51, "900 K": 70}, "second": {"300 K": -40, "600 K": -49, "900 K": -36}, "third": {"300 K": -59, "600 K": -48, "900 K": -35}}, "undoped_conductivity_over_relaxation_time_1e18_per_ohm_m_s": {"300 K": 7.1, "600 K": 9.9, "900 K": 13}, "undoped_conductivity_over_relaxation_time_by_axis_1e18_per_ohm_m_s": {"best conducting": {"300 K": 7.5, "600 K": 11, "900 K": 14}, "second": {"300 K": 7.2, "600 K": 9.8, "900 K": 13}, "third": {"300 K": 6.5, "600 K": 9.3, "900 K": 12}}, "undoped_carriers_of_each_sign_per_cm3": {"300 K": 3.7e+19, "600 K": 5.8e+19, "900 K": 8.6e+19}, "fermi_level_below_the_valence_band_top_eV": {"300 K": [0.25, 0.26, 0.43, null], "600 K": [0.31, 0.32, 0.43, null], "900 K": [0.38, 0.38, 0.47, null]}, "conductivity_mass_in_electron_masses": {"300 K": [0.19, 0.19, 0.23, null], "600 K": [0.21, 0.21, 0.23, null], "900 K": [0.23, 0.23, 0.25, null]}, "seebeck_mass_in_electron_masses": {"300 K": [0.16, 0.16, 0.18, null], "600 K": [0.17, 0.17, 0.19, null], "900 K": [0.18, 0.18, 0.19, null]}, "highest_power_factor_over_relaxation_time_1e10_W_per_m_K2_s": {"300 K": 0.8, "600 K": 2.8, "900 K": 5.7}, "doping_at_that_power_factor_per_cm3": {"300 K": 9e+19, "600 K": 2e+20, "900 K": 3e+20}, "seebeck_coefficient_at_that_power_factor_microvolt_per_K": {"300 K": 26, "600 K": 38, "900 K": 46}, "overlap_of_these_bands_eV": 0.22}, "ground_state": {"method": "r²SCAN+rVV10", "program": "dft", "energy_above_hull_meV_per_atom": 24, "magnetic_order": "none"}, "notes_on_the_results": {"notes": ["The undoped crystal's own electrons and holes change the coefficient by 10 μV/K or more up to 10¹⁹ per cm³ at 300 K, up to 10¹⁹ at 600 K and up to 10²⁰ at 900 K, and the second set's often at heavier doping and lower temperature too. Those values, of which some even have their sign reversed, hang on the overlap, and on giving electrons and holes the same relaxation time. r²SCAN can close a real gap. HSE06 gives these bands no gap.", "The bands have an overlap of 0.22 eV, against an overlap of 0.17 eV without spin–orbit coupling. A narrow gap or an overlap can change much with the method, and these results with it.", "Within 0.3 eV of their top, the valence bands have maxima at the zone-boundary point k = (0, 0, 0.5) (one valley). Here k is in the reciprocal axes of the conventional cell. Valleys with a barrier of under 15 meV between them count as one.", "If the real crystal has a gap, even HSE06 may leave it too narrow or closed, since the structure was relaxed without one, which can move the bonds that set it.", "The undoped values hang on the overlap, and the coefficient above all on the assumption that electrons and holes have the same relaxation time. At 300 and 600 K the two sets disagree even in its sign, so the bands alone don't settle it.", "A null Seebeck coefficient at one doping is where the Fermi level would lie over 0.5 eV beyond the overlap, which wasn't calculated.", "The highest power factor is sought among the dopings of 10¹⁷ to 10²¹ per cm³ that give the coefficient the carriers' own sign, and leave the Fermi level within 0.5 eV of the overlap. At 900 K it is still rising at one of those limits. At 300, 600 and 900 K its coefficient is under 100 μV/K in size, so the carriers' own conduction of heat would leave a poor thermoelectric.", "The remaining notes are on the crystal's structure and ground state.", "The ground state's bands, in r²SCAN+rVV10, touch or overlap only slightly, and that functional can close a real gap."]}, "run_times": {"this_property": ["r²SCAN single point, 2 runs (12 atoms): 11 s (3×3×3 k-mesh) and 22 s (100 k-points) on 4 vCPUs (Intel Xeon).", "r²SCAN single point (12 atoms, 240 k-points): 19 s on 16 vCPUs (Intel Xeon).", "r²SCAN single point with band energies, 2 runs (12 atoms, 135 k-points): 15 s (bands at 50 k-points) and 23 s (bands at 198 k-points) on 16 vCPUs (Intel Xeon).", "r²SCAN+SOC single point with band energies, 6 runs (12 atoms, 180 k-points): from 77 s (bands at 33 k-points) to 2.3 min (bands at 114 k-points) on 16 vCPUs (Intel Xeon), summing to 11 min.", "BoltzTraP2, band interpolation and Boltzmann transport (12 atoms, 10 bands, 594 irreducible k-points): 15 s on 4 vCPUs (Intel Xeon).", "BoltzTraP2, band interpolation and search for valleys (12 atoms, 10 bands, 594 irreducible k-points): 13 s on 4 vCPUs (Intel Xeon).", "Together these used 3.2 vCPU-hours."]}}